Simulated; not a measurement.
{"material": "amorphous As₂₉In₁₇Se₅₄", "family": "selector and phase-change alloys", "design": {"base": "Se", "second": "As", "second_percent": 29, "third": "In", "third_percent": 17, "fourth": null, "fourth_percent": 0}, "nominal_atomic_percent": {"As": 29.0, "In": 17.0, "Se": 54.0}, "method": "One cell of this glass, which learned potentials quenched from the melt and DFT then relaxed. One cell's values scatter about the glass's. The melts were cooled under a load, which was chosen to bring six trial glasses near their measured densities. So fast a quench leaves more disorder than a real glass has, and the composition may really crystallise or unmix. VASP then calculated the cells in r²SCAN+rVV10 at one k-point, without spin. A cell counts as relaxed if no force is over 0.15 eV/Å. A learned potential proposes how the ions follow a strain or a field, and directions in which it slides are pinned. That can leave one cell's modulus a fifth too high. The moduli are Voigt's averages, an upper bound. Neighbours are counted within 0.4 Å of the sum of their covalent radii but not across four-membered rings, and their means are over the atoms. The mean bond length averages each kind of bond's median. The formation energy is from the elements' crystals and molecules, whose runs had their own cutoff and k-meshes, with no correction. The electrons' responses are plain r²SCAN's. The spectrum is of independent electrons on a finer mesh, with the empty bands raised by HSE06's shift. Tauc's line is fitted where α is 100,000 to 400,000 per cm. The index is at 1550 nm, from that spectrum alone. The index leaves out the defects' absorption, below the Tauc gap or under 0.25 eV in r²SCAN. A nearly gapless cell's index can be a fifth from the others'.", "check_against_measurements": {"summary": "Against measurements on chalcogenide films and glasses, this method's mean error, and its root-mean-square error in a change, were: density 3% low and 4% (32 cases, and 1 with no value); Young's modulus 14% low and 20% (32 cases); index 7% high and 11% (18 cases); dielectric constant κ 4% high and 24% (8 cases, and 2 with no value); Tauc gap 22% low and 29% (27 cases). Over amorphous materials of all sorts, they were 1% high and 2% for 50 bond lengths, and 1% high and 13% for 53 coordination numbers. Between like materials the Tauc gap did no better than predicting no change. There were too few cases to judge dielectric constant κ. No formation energy or thermal conductivity was compared.", "properties": {"density": {"bar": "met", "least_change_taken_as_resolved": "10%"}, "Young's modulus": {"bar": "missed, with an error in a change of 20%, against a bar of 13% and 44% for predicting no change", "least_change_taken_as_resolved": "22%"}, "refractive index": {"bar": "missed, with an error in a change of 11%, against a bar of 3.5% and 22% for predicting no change", "least_change_taken_as_resolved": "13%"}, "mean bond length": {"bar": "missed, with an error in a change of 2.7% among films, against a bar of 2% and 22% for predicting no change", "least_change_taken_as_resolved": "4%"}, "mean coordination number": {"bar": "missed, with an error in a change of 13% (15% among films), against a bar of 10% and 69% for predicting no change", "least_change_taken_as_resolved": "17%"}}, "failed": {"Tauc gap, between like materials": "an error in a change of 29%, against a bar of 9% and 24% for predicting no change"}}, "atoms_in_the_cell": {"As": 29, "In": 17, "Se": 54}, "density_g_per_cm3": 4.933, "youngs_modulus_gpa": 20.968, "mean_coordination": 3.1, "mean_bond_length_angstrom": 2.589, "formation_energy_ev_per_atom": -0.244, "static_dielectric_constant": 15.411, "refractive_index": 2.974, "tauc_gap_ev": 1.312, "bulk_modulus_gpa": 16.201, "shear_modulus_gpa": 8.163, "electronic_dielectric_constant": 8.774, "hse06_gap_between_levels_at_gamma_ev": 1.448, "failures": [], "structure_from_the_learned_potential": {"cubic_cell_side_angstrom": 14.094, "positions_angstrom": {"As": [[6.179, 5.466, 11.441], [9.198, 2.537, 7.397], [6.481, 7.394, 5.022], [1.869, 12.519, 7.876], [0.07, 3.513, 0.998], [12.428, 9.585, 12.463], [9.596, 7.752, 13.183], [12.37, 1.927, 9.137], [11.664, 8.3, 0.385], [6.74, 10.456, 13.832], [9.057, 12.564, 13.225], [9.063, 9.332, 11.246], [2.529, 0.777, 7.594], [12.989, 3.567, 3.173], [5.201, 12.25, 7.41], [0.176, 5.908, 0.061], [10.757, 3.46, 2.013], [13.689, 1.104, 0.124], [4.782, 3.657, 10.535], [3.382, 4.84, 6.745], [11.989, 10.657, 6.856], [4.56, 2.681, 3.815], [3.217, 7.031, 10.087], [9.91, 5.718, 11.751], [0.864, 13.229, 3.679], [11.126, 2.558, 5.757], [12.343, 8.648, 5.33], [4.878, 0.444, 8.312], [4.351, 9.803, 0.153]], "In": [[2.595, 0.551, 11.351], [1.526, 10.124, 10.663], [1.199, 11.566, 14.076], [7.33, 2.081, 1.711], [1.795, 5.52, 3.546], [10.458, 1.753, 12.899], [11.319, 7.693, 8.956], [8.222, 9.156, 2.395], [3.2, 4.592, 13.767], [6.792, 0.91, 11.636], [8.387, 10.562, 5.811], [12.023, 12.313, 1.553], [11.648, 14.082, 5.971], [8.228, 4.068, 4.462], [5.177, 10.59, 3.902], [0.737, 7.908, 7.566], [6.581, 0.099, 4.773]], "Se": [[6.862, 2.747, 9.755], [8.806, 7.265, 9.956], [9.993, 9.971, 8.011], [6.718, 12.957, 13.748], [12.86, 0.191, 3.233], [3.862, 11.486, 1.769], [10.257, 3.1, 9.488], [7.533, 12.878, 6.956], [4.366, 2.38, 12.583], [8.4, 4.751, 6.91], [4.879, 6.442, 13.159], [12.109, 6.349, 11.142], [2.311, 3.223, 1.812], [8.742, 1.455, 3.856], [12.266, 6.685, 6.763], [11.655, 13.814, 8.578], [10.747, 11.773, 4.982], [9.27, 13.924, 11.243], [0.65, 8.847, 5.191], [7.921, 2.703, 13.394], [1.8, 0.181, 13.906], [3.096, 9.121, 8.839], [0.911, 12.64, 10.09], [1.812, 3.637, 5.515], [1.14, 4.875, 12.205], [10.829, 9.908, 1.938], [4.828, 13.424, 10.501], [4.196, 12.682, 5.261], [5.558, 2.259, 5.933], [12.929, 1.259, 12.026], [6.718, 9.712, 11.553], [0.605, 8.95, 12.884], [8.898, 8.091, 4.712], [1.686, 2.03, 9.429], [5.917, 9.338, 6.33], [5.215, 0.695, 2.424], [13.411, 9.397, 9.157], [3.581, 6.653, 5.212], [0.285, 11.143, 2.456], [5.553, 8.132, 2.91], [11.391, 4.146, 13.871], [10.002, 14.003, 0.839], [5.46, 6.659, 9.393], [12.711, 11.94, 13.049], [3.388, 11.221, 12.524], [12.998, 3.038, 7.121], [6.149, 4.294, 2.788], [2.139, 6.805, 1.173], [7.765, 7.443, 0.459], [13.298, 5.909, 3.332], [7.559, 11.579, 3.318], [0.099, 12.78, 5.977], [1.76, 5.695, 8.573], [9.866, 5.421, 2.956]]}}, "structure_relaxed_by_dft": {"cubic_cell_side_angstrom": 14.134, "positions_angstrom": {"As": [[6.335, 5.369, 11.777], [9.21, 2.435, 7.662], [6.872, 7.488, 5.51], [1.718, 12.692, 7.796], [0.01, 3.494, 1.173], [12.41, 9.813, 12.302], [9.526, 7.823, 13.097], [12.684, 1.798, 9.09], [11.688, 8.388, 0.101], [6.656, 10.286, 13.864], [8.8, 12.464, 12.99], [8.728, 9.258, 11.078], [2.687, 0.897, 7.611], [12.651, 3.697, 3.158], [4.173, 11.992, 7.476], [0.293, 5.932, 0.33], [10.445, 3.732, 1.844], [13.504, 1.266, 0.025], [4.689, 3.804, 10.872], [3.443, 4.75, 6.851], [12.474, 10.713, 6.757], [4.675, 2.282, 3.427], [3.277, 6.958, 10.35], [10.186, 5.608, 12.145], [0.281, 14.07, 3.064], [11.039, 2.53, 5.886], [12.582, 8.564, 5.36], [5.0, 0.089, 8.205], [4.217, 9.671, 0.196]], "In": [[2.71, 0.526, 11.324], [1.715, 10.196, 10.764], [0.975, 11.79, 14.036], [7.693, 1.659, 1.484], [1.532, 6.14, 4.06], [10.217, 1.594, 12.038], [11.276, 7.919, 9.006], [8.477, 9.002, 2.653], [3.269, 4.325, 14.127], [6.704, 1.047, 11.374], [8.703, 10.833, 5.901], [11.761, 12.351, 1.423], [11.78, 14.117, 5.859], [7.924, 3.676, 4.594], [5.4, 10.472, 4.045], [0.887, 7.84, 7.751], [6.729, 13.985, 4.877]], "Se": [[6.333, 2.784, 9.456], [8.674, 7.472, 9.529], [10.524, 10.374, 8.117], [6.502, 12.737, 13.558], [12.046, 0.433, 2.881], [3.655, 10.938, 2.103], [10.514, 3.096, 9.629], [7.923, 13.063, 6.981], [4.457, 2.176, 12.782], [8.413, 4.611, 7.012], [5.008, 6.186, 13.552], [12.164, 6.625, 11.239], [2.129, 2.965, 2.006], [8.87, 1.271, 3.845], [12.443, 6.742, 6.932], [11.873, 13.819, 8.535], [11.161, 11.706, 4.889], [8.948, 13.686, 10.862], [0.92, 8.661, 5.257], [8.043, 2.704, 13.138], [1.584, 0.314, 13.787], [3.34, 9.032, 9.073], [1.151, 12.702, 10.183], [1.735, 3.909, 5.484], [1.29, 4.922, 12.512], [11.019, 9.801, 1.887], [4.927, 13.358, 10.463], [4.191, 12.66, 5.138], [5.642, 2.242, 5.638], [12.789, 2.014, 12.053], [6.403, 9.357, 11.652], [0.514, 9.195, 12.954], [9.271, 8.281, 5.084], [1.928, 2.15, 9.451], [6.184, 9.544, 6.536], [5.533, 0.282, 2.289], [13.675, 9.421, 9.254], [3.928, 6.605, 5.53], [0.113, 11.625, 2.383], [5.98, 7.89, 3.295], [11.463, 5.031, 0.02], [9.773, 14.029, 0.387], [5.487, 6.391, 9.63], [12.527, 12.155, 12.947], [3.354, 11.358, 12.798], [12.956, 3.132, 7.133], [6.2, 3.87, 2.431], [2.286, 6.668, 1.535], [7.922, 7.452, 0.584], [13.056, 6.028, 3.261], [7.731, 11.491, 3.243], [0.315, 14.004, 5.373], [1.856, 5.652, 8.801], [9.499, 5.369, 3.233]]}}, "run_times": ["melt and quench on a learned NEP in LAMMPS, and an anneal on PET-MAD-S 1.6, 6 runs (100 atoms): 1,043 to 1,304 s each on 4 vCPUs (AMD EPYC).", "r²SCAN+rVV10 relaxation in VASP, 6 runs (100 atoms): 323 to 2,060 s each on 16 vCPUs (AMD EPYC, Intel Xeon).", "r²SCAN response to a field in VASP, 3 runs (100 atoms): 1,133 to 4,240 s each on 16 vCPUs (AMD EPYC, Intel Xeon).", "r²SCAN+rVV10 force constants in VASP, 3 runs (100 atoms): 415 to 571 s each on 16 vCPUs (AMD EPYC, Intel Xeon).", "r²SCAN+rVV10 elastic constants in VASP, 6 runs (100 atoms): 653 to 1,038 s each on 16 vCPUs (AMD EPYC, Intel Xeon).", "HSE06 levels in VASP, 4 runs (100 atoms): 228 to 332 s each on 16 vCPUs (AMD EPYC, Intel Xeon).", "r²SCAN optical spectrum in VASP, 4 runs (100 atoms): 419 to 739 s each on 16 vCPUs (AMD EPYC, Intel Xeon).", "r²SCAN response to a field in VASP, with no result: 83 s on 16 vCPUs (Intel Xeon)."]}